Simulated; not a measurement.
{"formula": "AuGaS2", "space_group": "Cc", "property": "Bader charges", "method": {"name": "r²SCAN, with Bader's analysis of the density", "program": "our DFT code", "known_error": "In our tests on over 100 crystals, our DFT code's and VASP's mean charges of an element differed by 0.01 e in the median, and by about 0.3 e at most, in perchlorates, where our DFT code's match a calculation with all the electrons."}, "notes": ["A Bader charge is not an oxidation state: in a salt it's usually smaller, and in an alloy it also counts how the atoms share the space.", "Our own script averages the atoms' charges, and gives any maximum of the density on a bond between two like atoms of a non-metal or metalloid to those atoms.", "The values leave out spin–orbit coupling.", "The remaining notes are on the crystal's structure and ground state.", "The gap in r²SCAN is typically 20 to 30% too narrow, by our tests.", "With spin–orbit coupling a gap in r²SCAN is usually too narrow, so it needn't be nearer the real one than the gap without."], "caution": "The crystal's structure or ground state is in some doubt; see the notes after the results.", "structure": {"cell": {"a": 8.648, "b": 8.611, "c": 6.265, "beta": 131.18}, "sites": [["Au", "4a", 0, 0.0125, 0], ["Ga", "4a", 0.0865, 0.3797, 0.4597], ["S", "4a", 0.1691, 0.38, 0.1793], ["S", "4a", 0.2568, 0.1706, 0.7707]], "relaxed_in": "r²SCAN", "starting_structure": "a calculated one from the Alexandria database"}, "values": {"mean_charges_e": {"Au": 0.15, "Ga": 1.31, "S": -0.73}, "mean_basin_volumes_Å3": {"Au": 24.3, "Ga": 12.3, "S": 25.6}}, "ground_state": {"method": "r²SCAN", "program": "our DFT code", "energy_above_hull_meV_per_atom": 34, "magnetic_order": "none"}, "notes_on_the_results": {"notes": ["The remaining notes are on the crystal's structure and ground state.", "Learned potentials relaxed some other structures of this formula and put them higher, and DFT didn't calculate them, so one may still be lower."]}, "run_times": {"this_property": ["Our DFT code, r²SCAN single point with Bader charges (8 atoms, 6×6×6 k-mesh): 26 s on 4 vCPUs (AMD EPYC)."]}}